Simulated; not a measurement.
{"material": "amorphous SiO₂/largely crystalline HfO₂ with an oxide layer of 75% W and 25% Yb", "family": "dipole layers between amorphous silica and largely crystalline hafnia", "design": {"dopant": "W", "codopant": "Yb", "share": 25}, "added_cations_1e14_per_cm2": {"W": 5.44, "Yb": 1.81}, "method": "Learned potentials made this structure. NEP89 quenched the two films, and PET-MAD relaxed them, and then, with every mass set to 25 u, melted the middle of the stack at 5000 K, held it at 3200 K for 4.5 ps, cooled it to 1400 K in 9 ps and then to 100 K, and relaxed it. r²SCAN in VASP at 420 eV (PAW, Γ point, dipole correction) then relaxed it for up to 12 steps, towards 0.12 eV/Å. Atoms tagged 0 stayed where the potentials put them, and those tagged 2 moved as one body. A threshold shift is the vacuum step of a blank, which is the same stack with a layer of HfO₂, less this stack's. The learned potential is poor for open 4f shells, so it melted Lu in place of Yb, and only the DFT relaxation tells the two apart. There Yb is trivalent, with its 4f electrons held in the core, so their levels are left out of the gap. Our DFT code has no PAW file of Eu, Gd or Yb with 4f in the core, so VASP calculated these cells. The undoped ones are our DFT code's.", "check_against_measurements": "This method missed its check: for six elements, differences between mean shifts were 0.32 V off, where 0.25 was allowed and predicting no change gives 0.44. That supports a large change's direction, and not its size. The other quantities are unchecked. No measured shift was compared for W. No measured shift was compared for Yb.", "limits": "There is no silicon channel, gate metal or fixed charge, and the layer was put at the interface by hand. The potentials have no explicit long-range electrostatics. PET-MAD's energies favour large dipoles more than r²SCAN's do, so it probably exaggerates differences between layers. The slab's free faces can set its gap. The melt's height is fixed by an assumed volume for each oxide, which the added thickness mostly repeats.", "note": "This is one small glass. Its step scatters from glass to glass by 0.6 to 1.2 V, depending on the layer, so only the mean of many is a prediction. A state's shares are of its weight inside VASP's PAW spheres, and another division would give other shares.", "zero_of_the_shifts": "The blank only adds HfO₂ to HfO₂, which should shift nothing, yet its vacuum step lies 0.26 ± 0.05 V from that of the stack with no layer, for an unknown cause. So the zero of these shifts is unsure by about that much, and those from the blank were mostly more negative than the measured ones. This layer's mean shift is negative from the blank and positive from the stack with no layer, so the calculation doesn't show which way it moves a threshold.", "threshold_shift_of_all_cells_V": {"mean": -0.183, "standard_error": 0.09, "cells": 126, "mean_from_the_stack_with_no_layer": 0.083}, "left_out_of_the_mean_because": "the gap was under 0.2 eV", "r2SCAN": {"vacuum_step_hafnia_less_silica_eV": -3.591, "slab_gap_eV": -0.041, "highest_filled_state_shares": {"O": 0.97, "Si": 0.03, "Hf": 0.0, "W": 0.01, "Yb": 0.0}, "lowest_empty_state_shares": {"O": 0.25, "Si": 0.0, "Hf": 0.03, "W": 0.71, "Yb": 0.01}, "threshold_shift_V": 2.047, "largest_force_left_eV_per_angstrom": 0.537, "dopants": {"W": {"effective_coordination_number": 4.77, "oxygen_bond_angstrom": 1.865, "share_of_its_oxygens_on_Si": 0.21, "share_of_its_oxygens_on_Hf": 0.57}, "Yb": {"effective_coordination_number": 6.26, "oxygen_bond_angstrom": 2.241, "share_of_its_oxygens_on_Si": 0.23, "share_of_its_oxygens_on_Hf": 0.85}}, "Si_O_Si_bridges": 43, "oxygens_on_one_Si": 10, "O_O_bonds": 0}, "structure_from_the_learned_potentials": {"cell_angstrom": [10.5, 10.5, 30.0], "elements": "O Si Si Si O O O Si O O O O O O O Si O O Si Si O O Si O O Si O O Si O Si O Si O Si O O O Si O O O O O Si Si O O O Si O O O O Si O O Si O O O O O Si O Si O Si Si Si O O O O O Hf O Hf O O Hf Hf Hf Hf Hf O O O Hf O O O O Hf O Hf O O O O O O O O O O O O O Hf O Hf Hf O Hf Hf O O O O Hf Hf O O O Hf O O Hf O Hf Hf Hf O O O Hf O O O O Hf O O O O O O O O O O O O O W O O O W W W O O Yb O O O W Yb W O O", "tags": "11101010011010101100010010001110100001111110111101101010100001010011101011112111111121212122222122121222122212212221111121112221112222112212212111111111111111111111111111111", "positions_angstrom": [[0.655, 8.359, 13.642], [6.424, 8.526, 10.237], [0.888, 4.318, 14.903], [6.634, 8.382, 7.29], [7.487, 1.613, 11.737], [3.826, 2.789, 8.605], [7.475, 9.346, 11.184], [9.465, 2.589, 8.057], [0.504, 2.255, 7.594], [10.094, 6.498, 12.25], [1.958, 5.814, 7.814], [0.215, 10.23, 7.551], [2.978, 9.433, 12.833], [9.564, 5.928, 5.87], [4.935, 8.963, 10.836], [0.152, 10.073, 5.916], [0.349, 2.672, 11.676], [6.908, 4.3, 11.258], [8.408, 1.641, 5.621], [4.251, 2.934, 7.065], [5.741, 6.997, 7.292], [5.344, 10.379, 13.057], [5.97, 5.375, 7.212], [7.142, 5.053, 6.149], [6.45, 6.872, 10.353], [5.689, 0.572, 5.883], [8.088, 7.968, 6.746], [10.138, 7.206, 8.181], [10.369, 1.525, 10.653], [1.698, 5.094, 11.883], [6.11, 5.264, 10.173], [8.391, 1.663, 7.255], [4.053, 3.258, 10.155], [6.766, 9.087, 8.732], [2.854, 0.858, 5.928], [1.548, 0.157, 5.256], [4.211, 0.313, 5.213], [1.111, 0.903, 9.794], [0.863, 6.33, 8.794], [4.956, 0.21, 17.592], [4.528, 4.83, 10.335], [1.05, 5.881, 14.474], [2.858, 2.928, 11.215], [4.683, 4.481, 6.766], [0.646, 6.026, 11.093], [4.531, 9.141, 12.382], [6.205, 1.045, 15.252], [9.318, 2.203, 9.622], [3.076, 2.492, 6.003], [6.418, 2.819, 11.789], [0.056, 5.216, 9.819], [6.43, 4.784, 8.648], [1.342, 7.196, 10.203], [9.149, 4.119, 7.661], [10.472, 6.879, 13.768], [2.651, 0.53, 7.539], [1.485, 3.838, 16.372], [9.586, 7.378, 6.647], [9.504, 0.503, 5.222], [8.792, 3.213, 5.222], [6.974, 1.133, 5.032], [5.254, 2.348, 10.779], [6.045, 9.573, 6.377], [6.45, 10.305, 14.231], [5.433, 1.809, 6.919], [8.686, 4.574, 6.167], [9.66, 0.319, 11.498], [8.121, 0.133, 11.941], [1.654, 3.506, 12.125], [1.196, 0.878, 8.172], [5.952, 2.927, 13.383], [10.424, 8.464, 5.75], [0.405, 9.465, 15.952], [8.618, 5.085, 20.614], [1.523, 2.688, 21.355], [8.348, 6.417, 19.124], [10.238, 1.319, 23.153], [3.205, 3.902, 20.87], [1.62, 5.225, 20.857], [8.665, 0.026, 20.811], [5.021, 1.302, 19.589], [10.425, 3.854, 20.791], [10.126, 8.974, 20.75], [6.803, 9.237, 20.85], [6.738, 5.098, 24.541], [0.434, 4.527, 18.864], [4.989, 9.05, 24.906], [5.002, 2.627, 21.29], [4.989, 7.682, 23.435], [10.345, 9.831, 18.89], [3.234, 3.847, 22.956], [6.738, 6.566, 23.147], [10.241, 3.847, 22.958], [10.237, 5.096, 24.544], [3.236, 1.318, 23.15], [8.156, 5.584, 15.625], [4.985, 3.801, 24.906], [1.49, 9.046, 24.907], [1.594, 3.408, 13.764], [10.237, 6.566, 23.151], [5.12, 7.897, 21.187], [1.49, 3.8, 24.918], [1.487, 0.989, 24.968], [8.488, 0.993, 24.967], [4.812, 5.163, 20.891], [8.484, 6.244, 24.965], [6.745, 3.845, 22.958], [4.989, 0.991, 24.96], [10.293, 7.298, 19.531], [4.988, 2.432, 23.434], [6.745, 9.095, 22.952], [3.335, 3.461, 17.262], [1.487, 7.681, 23.433], [1.487, 6.243, 24.965], [8.488, 7.683, 23.433], [1.581, 6.211, 18.997], [2.506, 1.322, 17.168], [8.75, 5.246, 17.531], [6.194, 9.02, 15.209], [1.474, 8.601, 21.338], [10.238, 10.343, 24.538], [3.377, 9.062, 20.846], [6.543, 5.369, 19.154], [6.844, 7.867, 19.285], [3.24, 6.567, 23.151], [6.74, 10.347, 24.537], [10.24, 9.096, 22.951], [4.142, 6.46, 15.451], [6.654, 4.131, 20.809], [8.433, 2.645, 21.263], [1.487, 2.434, 23.442], [8.49, 2.436, 23.44], [3.237, 10.343, 24.537], [8.493, 3.801, 24.917], [6.871, 0.067, 19.196], [8.738, 8.232, 17.47], [3.237, 5.096, 24.542], [6.741, 1.318, 23.148], [8.442, 7.939, 21.294], [4.99, 6.243, 24.968], [8.491, 9.05, 24.908], [4.936, 6.691, 19.316], [3.237, 9.095, 22.95], [2.001, 8.925, 17.97], [4.64, 8.235, 18.002], [1.182, 0.685, 13.991], [5.214, 2.66, 17.106], [9.169, 6.973, 14.684], [7.133, 3.794, 15.72], [3.058, 7.313, 19.883], [4.984, 7.814, 13.201], [6.585, 5.772, 14.14], [3.222, 0.061, 19.45], [8.538, 1.589, 17.792], [7.916, 10.309, 13.552], [5.599, 7.08, 14.83], [0.719, 6.938, 17.211], [3.356, 5.246, 18.325], [6.703, 6.902, 16.409], [0.025, 8.607, 17.465], [5.706, 2.854, 15.279], [8.347, 1.482, 19.585], [3.067, 9.677, 15.625], [6.769, 2.559, 19.472], [6.512, 9.056, 17.446], [5.1, 10.416, 21.05], [3.546, 2.747, 19.187], [10.046, 2.302, 19.463], [1.795, 9.645, 14.268], [9.947, 3.39, 17.4], [3.194, 10.215, 17.513], [9.776, 4.146, 15.261], [4.078, 3.644, 15.227]]}, "structure_after_r2SCAN": {"cell_angstrom": [10.5, 10.5, 30.0], "elements": "O Si Si Si O O O Si O O O O O O O Si O O Si Si O O Si O O Si O O Si O Si O Si O Si O O O Si O O O O O Si Si O O O Si O O O O Si O O Si O O O O O Si O Si O Si Si Si O O O O O Hf O Hf O O Hf Hf Hf Hf Hf O O O Hf O O O O Hf O Hf O O O O O O O O O O O O O Hf O Hf Hf O Hf Hf O O O O Hf Hf O O O Hf O O Hf O Hf Hf Hf O O O Hf O O O O Hf O O O O O O O O O O O O O W O O O W W W O O Yb O O O W Yb W O O", "tags": "11101010011010101100010010001110100001111110111101101010100001010011101011112111111121212122222122121222122212212221111121112221112222112212212111111111111111111111111111111", "positions_angstrom": [[0.679, 8.378, 13.456], [6.464, 8.502, 10.214], [1.061, 4.374, 14.757], [6.634, 8.382, 7.29], [7.58, 1.576, 11.702], [3.826, 2.789, 8.605], [7.52, 9.305, 11.172], [9.465, 2.589, 8.057], [0.504, 2.255, 7.594], [10.234, 6.452, 12.036], [1.893, 5.741, 7.512], [0.215, 10.23, 7.551], [3.02, 9.43, 12.714], [9.564, 5.928, 5.87], [4.977, 8.968, 10.769], [0.152, 10.073, 5.916], [0.414, 2.65, 11.657], [7.005, 4.288, 11.223], [8.408, 1.641, 5.621], [4.251, 2.934, 7.065], [5.741, 6.997, 7.292], [5.39, 10.383, 12.997], [5.97, 5.375, 7.212], [7.142, 5.053, 6.149], [6.493, 6.856, 10.381], [5.689, 0.572, 5.883], [8.088, 7.968, 6.746], [10.138, 7.206, 8.181], [10.418, 1.512, 10.627], [1.797, 5.002, 11.744], [6.156, 5.255, 10.173], [8.391, 1.663, 7.255], [4.132, 3.211, 10.135], [6.766, 9.087, 8.732], [2.854, 0.858, 5.928], [1.548, 0.157, 5.256], [4.211, 0.313, 5.213], [1.166, 0.901, 9.789], [0.913, 6.255, 8.599], [5.171, 0.178, 17.438], [4.589, 4.784, 10.39], [1.183, 5.926, 14.288], [2.975, 2.802, 11.205], [4.683, 4.481, 6.766], [0.795, 5.935, 10.898], [4.565, 9.157, 12.299], [6.336, 1.02, 15.174], [9.344, 2.193, 9.627], [3.076, 2.492, 6.003], [6.532, 2.794, 11.697], [0.171, 5.113, 9.656], [6.43, 4.784, 8.648], [1.555, 7.042, 9.99], [9.149, 4.119, 7.661], [10.569, 6.868, 13.544], [2.651, 0.53, 7.539], [1.666, 3.905, 16.231], [9.586, 7.378, 6.647], [9.504, 0.503, 5.222], [8.792, 3.213, 5.222], [6.974, 1.133, 5.032], [5.375, 2.311, 10.7], [6.045, 9.573, 6.377], [6.527, 10.29, 14.132], [5.433, 1.809, 6.919], [8.686, 4.574, 6.167], [9.741, 0.276, 11.453], [8.208, 0.091, 11.882], [1.765, 3.432, 12.05], [1.196, 0.878, 8.172], [6.063, 2.914, 13.305], [10.424, 8.464, 5.75], [0.532, 9.48, 15.79], [8.887, 5.132, 20.404], [1.801, 2.772, 21.14], [8.585, 6.447, 18.91], [10.52, 1.426, 22.913], [3.477, 3.981, 20.634], [1.866, 5.272, 20.632], [8.907, 0.081, 20.655], [5.251, 1.34, 19.292], [10.697, 3.922, 20.557], [10.388, 9.046, 20.533], [7.07, 9.289, 20.614], [7.02, 5.205, 24.301], [0.61, 4.649, 18.675], [5.271, 9.157, 24.666], [5.279, 2.691, 21.064], [5.271, 7.789, 23.196], [10.462, 9.895, 18.699], [3.516, 3.955, 22.716], [7.02, 6.673, 22.907], [10.523, 3.954, 22.719], [10.519, 5.204, 24.304], [3.518, 1.426, 22.91], [8.257, 5.564, 15.432], [5.267, 3.908, 24.666], [1.772, 9.154, 24.667], [1.765, 3.401, 13.69], [10.519, 6.674, 22.911], [5.39, 7.966, 21.008], [1.772, 3.907, 24.678], [1.769, 1.096, 24.728], [8.77, 1.1, 24.727], [5.092, 5.204, 20.703], [8.766, 6.352, 24.725], [7.027, 3.952, 22.718], [5.271, 1.098, 24.72], [10.548, 7.383, 19.311], [5.27, 2.539, 23.195], [7.027, 9.202, 22.712], [3.514, 3.432, 17.093], [1.769, 7.788, 23.193], [1.769, 6.35, 24.725], [8.77, 7.791, 23.193], [1.85, 6.27, 18.785], [2.786, 1.321, 16.983], [8.917, 5.285, 17.332], [6.302, 8.988, 15.098], [1.74, 8.684, 21.105], [10.52, 10.451, 24.299], [3.637, 9.096, 20.601], [6.803, 5.388, 18.976], [7.064, 7.865, 19.112], [3.522, 6.674, 22.911], [7.022, 10.454, 24.297], [10.522, 9.203, 22.712], [4.228, 6.471, 15.413], [6.931, 4.135, 20.587], [8.686, 2.707, 21.048], [1.769, 2.541, 23.202], [8.772, 2.543, 23.2], [3.519, 10.45, 24.297], [8.775, 3.908, 24.677], [7.194, 0.066, 18.938], [8.912, 8.175, 17.321], [3.519, 5.203, 24.302], [7.023, 1.425, 22.908], [8.72, 8.013, 21.073], [5.272, 6.351, 24.728], [8.773, 9.157, 24.669], [5.201, 6.707, 19.185], [3.519, 9.202, 22.71], [2.152, 8.876, 17.902], [4.819, 8.266, 17.896], [1.23, 0.735, 13.808], [5.395, 2.64, 17.044], [9.253, 6.915, 14.459], [7.396, 3.704, 15.619], [3.326, 7.293, 19.766], [5.046, 7.821, 13.121], [6.639, 5.688, 14.039], [3.436, 0.104, 19.266], [8.807, 1.645, 17.56], [8.004, 10.278, 13.496], [5.679, 7.05, 14.714], [0.915, 6.927, 17.0], [3.561, 5.219, 18.207], [6.855, 6.888, 16.267], [0.207, 8.588, 17.316], [5.895, 2.85, 15.184], [8.623, 1.5, 19.353], [3.151, 9.624, 15.474], [7.035, 2.572, 19.254], [6.728, 9.027, 17.268], [5.388, 10.461, 20.745], [3.759, 2.752, 19.031], [10.32, 2.358, 19.27], [1.799, 9.671, 14.132], [10.132, 3.469, 17.213], [3.397, 10.144, 17.326], [9.947, 4.198, 15.102], [4.275, 3.71, 15.174]]}, "run_times": ["melt and quench of 2 cells with the learned potential PET-MAD, 64 runs (173 atoms): 2,274 to 6,916 s each on 4 vCPUs (AMD EPYC, Intel Xeon).", "r²SCAN relaxation in VASP, 128 runs (173 atoms): 1,358 to 14,206 s each on 16 vCPUs (AMD EPYC, Intel Xeon).", "HSE06 single point in VASP, 4 runs (173 atoms): 2,264 to 3,886 s each on 16 vCPUs (AMD EPYC, Intel Xeon)."]}